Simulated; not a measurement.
{"formula": "Hf2Ni3Au", "space_group": "P4mm", "property": "electric field gradients and quadrupole couplings", "method": {"name": "r²SCAN", "program": "our DFT code", "known_error": "These runs use's own PAW data, which differ from the ground state's."}, "notes": ["The gradients are for atoms at rest. Vzz is the tensor's principal value of largest size. A coupling is the size of eQVzz/h, for the isotope's tabulated quadrupole moment Q (Stone, IAEA, INDC(NDS)-0833, 2021). A site's number counts its element's sites in the structure's order.", "Spin–orbit coupling is left out, which can move the gradients at and beside Hf and Au. In our tests it moved some heavy elements' by next to nothing, and Bi's in Bi₂Se₃ by over half."], "caution": "The crystal's structure or ground state is in some doubt; see the notes after the results.", "values": {"sites": {"Hf1": {"Vzz_1e21_V_per_m2": 6.22, "asymmetry": 0.0, "isotope": "177Hf", "quadrupole_coupling_size_MHz": 507, "highest_NQR_line_MHz": 109}, "Hf2": {"Vzz_1e21_V_per_m2": 6.13, "asymmetry": 0.0, "isotope": "177Hf", "quadrupole_coupling_size_MHz": 499, "highest_NQR_line_MHz": 107}, "Ni1": {"Vzz_1e21_V_per_m2": -6.53, "asymmetry": 0.0, "isotope": "61Ni", "quadrupole_coupling_size_MHz": 25.6, "highest_NQR_line_MHz": 12.8}, "Ni2": {"Vzz_1e21_V_per_m2": -4.76, "asymmetry": 0.0, "isotope": "61Ni", "quadrupole_coupling_size_MHz": 18.6, "highest_NQR_line_MHz": 9.32}, "Ni3": {"Vzz_1e21_V_per_m2": -3.75, "asymmetry": 0.0, "isotope": "61Ni", "quadrupole_coupling_size_MHz": 14.7, "highest_NQR_line_MHz": 7.35}, "Au": {"Vzz_1e21_V_per_m2": -19.8, "asymmetry": 0.0, "Vzz_axis": "along c (along its bonds to Hf and Ni)", "isotope": "197Au", "quadrupole_coupling_size_MHz": 262, "highest_NQR_line_MHz": 131}}}, "structure": {"cell": {"a": 3.292, "c": 8.32}, "sites": [["Hf", "1a", 0, 0, 0], ["Hf", "1b", 0.5, 0.5, 0.5331], ["Ni", "1a", 0, 0, 0.3732], ["Ni", "1a", 0, 0, 0.6896], ["Ni", "1b", 0.5, 0.5, 0.8518], ["Au", "1b", 0.5, 0.5, 0.1935]], "relaxed_in": "r²SCAN", "starting_structure": "a guess, made by putting other elements into a known structure and scaling its cell"}, "ground_state": {"method": "r²SCAN", "program": "our DFT code", "energy_above_hull_meV_per_atom": 81, "magnetic_order": "none"}, "notes_on_the_results": {"notes": ["By Löwdin's projections in our DFT code, Au's d orbitals hold 9.54 electrons, and dxy + dx²−y² − (dxz + dyz)/2 − dz² is +0.04, with z along the axis of Vzz. These counts move charge from anions to cations, so they compare only between sites with like neighbours, and to about 0.03 electron. A positive imbalance makes Vzz more positive, but uneven p orbitals, which aren't counted, often outweigh it.", "The gradient at Au is less sure than the known error says. Those of linear gold(I) were 11 to 38% too small, and those of square-planar gold(III) up to 1.9 mm/s off, most of all where the measured one is near zero.", "The gradient at Ni1, Ni2 and Ni3 is less sure than the known error says. In our repeats of gradients over 0.3 × 10²¹ V/m² that passed our other checks, our DFT code's and VASP's sizes differed by over a quarter at 17 of 48 sites of Ni, against 4% of the sites of most other elements.", "At Hf1, Hf2, Ni1, Ni2 and Ni3, a coarser mesh of k-points may change the gradient by up to a quarter, or by 0.04 × 10²¹ V/m² where it is small.", "The remaining notes are on the crystal's structure and ground state.", "The crystal's relaxation moved far from the starting structure."]}, "run_times": {"this_property": ["Our DFT code, r²SCAN single point with electric field gradients (6 atoms, 4,332 k-points): 1.9 min on 4 vCPUs (Intel Xeon).", "Our DFT code, r²SCAN single point with electric field gradients on a coarser k-mesh as a check (6 atoms, 1,960 k-points): 44 s on 4 vCPUs (Intel Xeon).", "Our DFT code, r²SCAN single point (6 atoms, 968 k-points): 33 s on 4 vCPUs (AMD EPYC).", "Together these used 13 vCPU-minutes."]}}